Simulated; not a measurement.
{"formula": "P4S3", "space_group": "Pnma", "property": "relaxed structure and ground state", "method": {"name": "RPBE", "program": "dft", "in_general": "The crystal is relaxed with density functional theory in a plane-wave PAW code, using RPBE, a GGA functional, with spin. DFT starts from a learned potential's guess (PET-MAD or PET-OMat) where that lies near the starting structure, and from the starting structure too where the guess goes far. A few collinear magnetic orders are tried wherever a moment survives, and the relaxation keeps the starting symmetry unless such an order lowers it. All this is at 0 K, for perfectly ordered crystals, without zero-point energy, spin–orbit coupling, a Hubbard U or long-range dispersion forces."}, "caution": "Some of these results are doubtful; see the notes after them.", "structure": {"cell": {"a": 13.433, "b": 12.234, "c": 16.225}, "sites": [["P", "4c", 0.0336, 0.25, 0.0267], ["P", "4c", 0.0866, 0.25, 0.2267], ["P", "4c", 0.2015, 0.25, 0.6555], ["P", "4c", 0.4909, 0.25, 0.952], ["P", "8d", 0.0817, 0.1572, 0.7251], ["P", "8d", 0.2055, 0.1572, 0.1561], ["S", "4c", 0.1489, 0.25, 0.5326], ["S", "4c", 0.4639, 0.25, 0.355], ["S", "8d", 0.0228, 0.617, 0.3676], ["S", "8d", 0.1345, 0.117, 0.0438]], "relaxed_in": "RPBE", "starting_structure": "a calculated one from the Materials Project", "before_relaxation": {"space_group": "Pnma", "cell": {"a": 10.702, "b": 9.864, "c": 14.258}, "sites": [["P", "4c", 0.0228, 0.25, 0.0097], ["P", "4c", 0.0797, 0.25, 0.2358], ["P", "4c", 0.208, 0.25, 0.6789], ["P", "4c", 0.4683, 0.25, 0.965], ["P", "8d", 0.048, 0.137, 0.7428], ["P", "8d", 0.2301, 0.1366, 0.16], ["S", "4c", 0.1651, 0.25, 0.5357], ["S", "4c", 0.4315, 0.25, 0.3595], ["S", "8d", 0.0634, 0.5868, 0.3724], ["S", "8d", 0.1475, 0.0875, 0.0318]]}}, "values": {"volume_Å3_per_atom": 47.62, "density_g_per_cm3": 1.1, "formation_energy_eV_per_atom": -0.206, "band_gap_eV": 3.05, "least_direct_gap_eV": 3.05, "magnetic_order": "none"}, "notes_on_the_results": {"notes": ["Relaxed P₄S₃: space group Pnma, 56 atoms in the primitive cell, 47.62 Å³ per atom, 1.10 g/cm³", "Neighbours: P1 and P4 have 3 S at 2.14 Å. P2, P3, P5 and P6 have 1 S at 2.12 Å and 2 P at 2.27 Å. S1, S2, S3 and S4 have 2 P at 2.12 to 2.14 Å (103° apart).", "The strongest bonds, judged by their lengths, form separate P₄S₃ groups, and the shortest contact between those is S–S at 4.82 Å.", "DFT ends in this structure both from the starting structure and from a learned potential's guess.", "Formation energy: −0.206 eV per atom, from black P (space group Cmce; measured enthalpies usually start from red P or else from white P, which lies higher) and orthorhombic S₈ (space group Fddd).", "Magnetism: no moments survive from a start with parallel spins.", "Band gap (RPBE): 3.05 eV, direct, at Γ. The valence bands are as high at the zone-boundary point k = (0, 0, 0.5), to within 0.01 eV. Here k is in the reciprocal axes of the conventional cell."], "on_the_method": {"caveats": ["Its layers, chains or molecules are all but unbound in this functional, so its volume probably depends on where the relaxation stopped."]}}, "run_times": {"this_calculation": ["The learned potential PET-MAD, first guess at the structure, which DFT may not use (56 atoms): 13 s on 4 vCPUs (Intel Xeon).", "RPBE single point, 2 runs (56 atoms, 8 k-points, spin-polarised): 14 s each on 16 vCPUs (AMD EPYC).", "RPBE relaxation, 6 runs (56 atoms): from 15 s (4 k-points, 2 steps) to 4.6 min (8 k-points, 18 steps) on 16 vCPUs, summing to 7.9 min.", "RPBE single point with band energies, 2 runs (56 atoms, 4 k-points): 27 s (bands at 11 k-points) and 41 s (bands at 21 k-points) on 16 vCPUs (Intel Xeon).", "Together these used 2.6 vCPU-hours."]}}